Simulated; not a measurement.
{"formula": "La2Sn2O7", "space_group": "Fd-3m", "property": "barrier to an ion's migration", "of": {"ion": "La", "charge": 3, "mechanism": "vacancy", "path": "the easiest"}, "method": {"name": "r²SCAN in a supercell, on paths from nudged elastic bands in the learned potential PET-MAD", "program": "The DFT code, with UPET 0.3.1 and ASE 3.30 for the paths"}, "notes": ["The barrier is the least energy, above the lowest form of one isolated vacancy, at which the hops that were found join into an endless path. The energy to make the vacancy, its binding to other defects, and zero-point motion are left out.", "The supercell has 88 atoms and repeats every 10.7 Å, with the crystal's lattice held. The vacancy is made by removing La³⁺, against a uniform background charge, so no polaron goes with it. A real vacancy may take a lower charge than that.", "The potential's own values and the size corrections come from structures that the learned potential PET-MAD relaxed and DFT didn't. The potential was trained on r²SCAN, and has no notion of charge.", "Each energy has its own size correction, for the strain between the defect and its periodic copies, which the potential finds in a cell of 176 atoms. By a sum over point charges, the charge's interaction with its copies makes the barrier too high by about 1.0 eV divided by the static permittivity, which wasn't calculated.", "The search follows a limited number of forms and hops, and can miss a lower path.", "Fixed settings of the search for hops, unless a run says otherwise: BFGS relaxes the defect's forms to 0.015 eV/Å or for 150 steps, whichever comes first. A band starts with 5 to 9 images between its ends, and has springs of 1 eV/Å² and the improved tangent. FIRE moves it to 0.3 eV/Å or for 25 steps, and then, with its top image climbing and looser limits for the others, to 0.04 eV/Å or for 80 steps. A band that passes a resting place is split there. A top image that hasn't settled is then moved on its own, by BFGS. A hop is given up if its ends relax to other places, if over 0.12 eV/Å is left on its top image, or if an atom jumps over 2.2 Å between images. In a larger cell BFGS relaxes each form and saddle to 0.01 eV/Å or for 110 steps, with a saddle kept from moving along its band. Any band still running 120 minutes into the search is stopped, and so is any relaxation at 180 minutes.", "Fixed settings of DFT's correction of a hop: it takes up to 10 quasi-Newton steps, which start from the potential's force constants and move no atom over 0.2 Å. They end once the next is predicted to change the energy by under 0.02 eV, or 0.06 after the last that is allowed, and that change is added. A saddle whose first forces reach 0.15 eV/Å (rms) is also tested by a step off it.", "The values leave out spin–orbit coupling.", "The remaining notes are on the crystal's structure and ground state.", "The gap in r²SCAN is typically 20 to 30% too narrow, by our tests."], "structure": {"origin_choice": 2, "cell": {"a": 10.728}, "sites": [["La", "16c", 0, 0, 0], ["Sn", "16d", 0.5, 0.5, 0.5], ["O", "8a", 0.125, 0.125, 0.125], ["O", "48f", 0.4201, 0.125, 0.125]], "relaxed_in": "r²SCAN", "starting_structure": "a calculated one from the Materials Project"}, "values": {"barrier_eV": 2.97, "path_crosses_the_crystal": "in all three directions", "hops_calculated_in_DFT": [{"between": "two La sites", "length_Å": 3.79, "direction": "along ⟨110⟩", "saddle_above_the_lowest_form_eV": 2.97}], "neighbours_of_the_moving_ion": {"at_the_limiting_saddle": "4 O at 2.13 to 2.43 Å and 1 Sn at 2.98 Å", "nearest_other_atom_there": "O at 3.02 Å", "nearest_O_there_had_they_not_moved": "1.78 to 2.35 Å", "nearest_O_when_it_is_on_its_lattice_site": "8 at 2.32 to 2.63 Å"}, "size_correction_in_the_barrier_eV": -0.05, "by_the_learned_potential_alone": {"barrier_eV": 2.83, "energies_along_the_limiting_hop_without_size_correction_eV": [0.0, 0.37, 1.55, 2.68, 2.87, 2.67, 1.61, 0.39, 0.02], "limiting_hop_bows_by_Å": 0.9}}, "ground_state": {"method": "r²SCAN", "program": "dft", "energy_above_hull_meV_per_atom": 0, "magnetic_order": "none"}, "notes_on_the_results": {"notes": ["For the vacancy, DFT's energy is that of a structure which the potential relaxed and DFT didn't, since DFT's forces on it were already small.", "On the potential's vacancy and saddle, r²SCAN found forces of 0.08 eV/Å (rms). Relaxing the saddle in r²SCAN moved atoms by up to 0.05 Å. That took 1 step for the saddle.", "In the supercell the potential has 2.87 eV for the saddle that limits its own easiest path, and on the same structures, with no atom moved, a second potential, PET-OMat, has 2.86 eV."]}, "run_times": {"this_property": ["The learned potential PET-MAD, relaxations and nudged elastic bands for a vacancy's hops (87 atoms, at least 1 path, minima and saddles relaxed again with 175 atoms): 1.9 min on 16 vCPUs (Intel Xeon).", "The learned potential PET-MAD, finite-difference Hessian to precondition DFT's steps, 2 runs (87 atoms): 94 to 98 s each on 4 vCPUs (AMD EPYC).", "r²SCAN single point, 3 runs (87 atoms, 1 k-point, charged cell): 43 to 46 s each on 4 vCPUs (AMD EPYC), summing to 2.2 min.", "Together these used 52 vCPU-minutes."]}}